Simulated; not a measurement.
{"series": "Single impacts of Cl at 25 eV on a monolayer of WS₂, along the normal", "what_changes": "the aim", "about": "These values are gathered from the members' own records, and the series may have further members that aren't given here. A pair of members is compared in the methods that have both. The methods disagree on it if two put it in opposite orders, each by more than any stated margin, and it's otherwise too close to tell if one is within that margin. Signs are counted likewise. A percentage is null where the mean size is within the margin. Agreement between methods doesn't show that they're right.", "quantities": [{"quantity": "the share of its energy that the projectile takes away, in %", "methods_and_checks": ["Each value is from one trajectory of a neutral atom into a slab at rest, by Born–Oppenheimer dynamics in VASP in the functional that is named. It hasn't been checked against measurements. The periodic cells are small, which can change what leaves and the damage. Such cells were tested against much larger ones with Ar, on a learned potential. Where either cell lost an atom off its top, both lost as many in about 70%. The counts of broken bonds differed by 28% of their mean. Bonds are judged by distance."], "members": [{"member": "a point 0.1 Å from the highest W atom", "note": "In r²SCAN: The Cl is reflected, and keeps 4.85 eV (19.4% of its energy). Nothing else leaves within 701 fs. No bond is left broken or new. Its own record lists a doubt.", "r²SCAN": 19.4}, {"member": "point 1 of an evenly scattered sequence", "note": "In r²SCAN: The Cl hasn't left by the end, when it's 0.4 Å above the host's top, with 0.8 eV of kinetic energy. Knocked out through the back: S. An atom was still fast at the end, so the slab wasn't relaxed. Its own record lists a doubt.", "r²SCAN": 0.0}]}, {"quantity": "the projectile's greatest depth beneath the host's highest atom, in Å", "methods_and_checks": ["Each value is from one trajectory of a neutral atom into a slab at rest, by Born–Oppenheimer dynamics in VASP in the functional that is named. It hasn't been checked against measurements."], "members": [{"member": "a point 0.1 Å from the highest W atom", "note": "Its own record lists a doubt.", "r²SCAN": -0.03}, {"member": "point 1 of an evenly scattered sequence", "note": "Its own record lists a doubt.", "r²SCAN": 0.47}]}, {"quantity": "the greatest kinetic energy of any of the slab's atoms, in eV", "methods_and_checks": ["Each value is from one trajectory of a neutral atom into a slab at rest, by Born–Oppenheimer dynamics in VASP in the functional that is named. It hasn't been checked against measurements."], "members": [{"member": "a point 0.1 Å from the highest W atom", "note": "Its own record lists a doubt.", "r²SCAN": 4.4}, {"member": "point 1 of an evenly scattered sequence", "note": "Its own record lists a doubt.", "r²SCAN": 15.63}]}, {"quantity": "the potential energy at the step with the greatest force on the projectile, in eV", "methods_and_checks": ["Single points in VASP on structures from one r²SCAN trajectory for each member, counted from the slab at rest and the projectile far away. All the methods share those structures, and what an impact leaves is partly chance, so their agreement doesn't make a jump between members a trend. No such energy has been checked against a measurement."], "members": [{"member": "a point 0.1 Å from the highest W atom", "note": "Its own record lists a doubt.", "r²SCAN": 18.63, "r²SCAN+rVV10": 18.42, "PBEsol": 17.0, "RPBE": 19.09}, {"member": "point 1 of an evenly scattered sequence", "note": "Its own record lists a doubt.", "r²SCAN": 11.1, "r²SCAN+rVV10": 10.93, "PBEsol": 10.4, "RPBE": 11.69}], "agreement": {"margin": 0.2, "all methods": {"on_each_member's_sign": {"agree": 2, "disagree": 0}, "on_each_pair's_order": {"agree": 1, "disagree": 0}}, "r²SCAN+rVV10 against r²SCAN": {"on_each_member's_sign": {"agree": 2, "disagree": 0}, "on_each_pair's_order": {"agree": 1, "disagree": 0}, "mean_difference": -0.19, "mean_absolute_difference_as_percent_of_the_mean_size": 1.3, "mean_absolute_difference_in_changes_between_members_as_percent_of_their_mean_size": 0.5}, "PBEsol against r²SCAN": {"on_each_member's_sign": {"agree": 2, "disagree": 0}, "on_each_pair's_order": {"agree": 1, "disagree": 0}, "mean_difference": -1.16, "mean_absolute_difference_as_percent_of_the_mean_size": 7.8, "mean_absolute_difference_in_changes_between_members_as_percent_of_their_mean_size": 12.4}, "RPBE against r²SCAN": {"on_each_member's_sign": {"agree": 2, "disagree": 0}, "on_each_pair's_order": {"agree": 1, "disagree": 0}, "mean_difference": 0.525, "mean_absolute_difference_as_percent_of_the_mean_size": 3.5, "mean_absolute_difference_in_changes_between_members_as_percent_of_their_mean_size": 1.7}}}]}